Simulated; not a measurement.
{"material": "amorphous Ge₃₀Sb₁₀Se₆₀", "nominal_atomic_percent": {"Ge": 30.0, "Sb": 10.0, "Se": 60.0}, "how_its_cells_were_made": "A learned potential (a NEP) cooled 6 melts of about 100 atoms (starting temperature 1200 K) at 0.7 K/ps, under 0.3 GPa, and another, PET-MAD, annealed them. VASP, in r²SCAN+rVV10 without spin, then relaxed each glass's atoms and volume at 0 K. The melts were cooled under a load, which was chosen to bring six trial glasses near their measured densities. So fast a quench leaves more disorder than a real glass has, and the composition may really crystallise or unmix.", "cell": "Number 5 of 6. One cell's values scatter about the glass's.", "atoms_in_the_cell": {"Ge": 30, "Sb": 10, "Se": 60}, "structure": {"method": "A learned potential's quench, last relaxed in r²SCAN+rVV10 by our DFT code.", "cubic_cell_side_angstrom": 14.166, "positions_angstrom": {"Ge": [[14.02, 8.38, 9.56], [13.32, 9.7, 1.97], [11.13, 6.28, 8.9], [3.62, 2.49, 3.06], [8.88, 11.9, 7.72], [1.45, 10.57, 7.03], [2.8, 3.79, 6.29], [4.74, 13.44, 12.55], [12.67, 4.71, 5.72], [13.34, 13.84, 13.21], [10.17, 12.63, 11.3], [6.68, 11.24, 13.66], [12.48, 5.81, 11.85], [9.08, 1.49, 8.8], [0.43, 12.05, 4.31], [1.59, 7.04, 6.05], [9.95, 2.61, 2.25], [3.14, 7.16, 8.25], [1.83, 1.39, 11.05], [2.72, 8.64, 11.51], [10.86, 3.11, 13.39], [8.12, 8.48, 6.81], [8.97, 4.48, 10.6], [1.49, 5.13, 2.89], [6.32, 0.8, 6.94], [10.29, 2.21, 5.39], [9.11, 10.51, 3.87], [3.37, 13.63, 5.61], [6.77, 7.94, 3.32], [10.23, 12.04, 0.56]], "Sb": [[5.99, 7.11, 10.4], [11.84, 10.52, 7.1], [5.61, 2.41, 10.91], [6.63, 1.05, 2.97], [1.05, 12.76, 0.62], [3.65, 9.64, 4.86], [10.95, 5.87, 2.38], [12.46, 1.53, 10.4], [0.57, 7.57, 13.87], [4.66, 8.28, 0.45]], "Se": [[12.69, 2.56, 4.84], [4.43, 11.83, 0.12], [0.72, 10.57, 9.44], [8.31, 7.44, 8.89], [4.13, 0.8, 7.67], [11.24, 11.21, 2.55], [1.9, 2.17, 4.63], [10.23, 10.68, 12.83], [10.21, 5.52, 12.69], [11.25, 1.05, 8.07], [8.89, 8.42, 2.47], [5.68, 6.38, 1.92], [3.29, 5.73, 4.7], [2.42, 11.28, 3.26], [10.02, 0.59, 3.4], [3.03, 3.92, 1.33], [7.08, 10.61, 6.93], [0.83, 13.04, 6.45], [13.85, 13.61, 2.7], [6.68, 7.06, 5.54], [6.65, 12.35, 11.56], [9.89, 10.79, 9.53], [0.25, 1.83, 12.82], [10.25, 8.82, 5.65], [5.22, 1.44, 13.3], [4.29, 9.03, 9.39], [2.8, 13.35, 11.15], [4.21, 0.35, 2.24], [11.16, 0.07, 14.15], [6.76, 4.61, 11.82], [5.66, 3.18, 4.13], [5.7, 10.1, 3.3], [8.64, 2.78, 0.33], [1.83, 7.49, 1.94], [3.94, 11.34, 6.86], [6.69, 13.59, 5.07], [7.94, 12.43, 1.18], [7.58, 13.7, 8.72], [3.89, 6.71, 12.65], [12.52, 8.21, 11.4], [0.57, 4.89, 7.04], [1.56, 6.78, 10.17], [12.79, 12.97, 11.03], [10.62, 5.01, 6.88], [9.26, 4.18, 3.9], [12.06, 3.51, 1.48], [9.02, 1.97, 11.1], [6.98, 8.94, 13.44], [12.24, 7.88, 0.66], [0.52, 1.35, 9.06], [7.57, 2.8, 7.43], [4.81, 5.51, 8.71], [13.29, 10.11, 4.87], [10.37, 12.55, 6.04], [12.9, 7.75, 7.61], [13.96, 10.69, 13.95], [12.78, 6.48, 4.09], [14.14, 5.09, 13.37], [3.13, 3.33, 10.77], [12.79, 4.56, 9.9]]}}, "density": {"method": "The volume that VASP's r²SCAN+rVV10 gave after the learned potential's quench.", "known_error": "It was about 4% under the measured density in 32 chalcogenide glasses and films.", "g_per_cm3": 4.75}, "thermal_conductivity": {"method": "Calculated by the harmonic theory of Allen and Feldman, in r²SCAN+rVV10 without spin, by our plane-wave PAW DFT code. That relaxed the cell's atoms again at its volume, to 0.003 eV/Å, and found its force constants by perturbation theory, at 300 eV and Γ. They were interpolated to 4×4×4 wavevectors, with the long-ranged forces of the Born charges. A mode's diffusivity sums its couplings to the others by the heat flux, and we gave that sum's delta function a Gaussian's standard deviation of 0.39 meV, which is four spacings of the lower half of the modes. The modes have Bose–Einstein statistics, and the structure is frozen at every temperature. Anharmonicity, the long free paths of sound waves, any electrons' heat and a film's interfaces are left out.", "known_error": "It usually reads low, and it failed its check on changes. For about 35 chalcogenide glasses and films at room temperature, it gave a median of about 0.75 of the measured value, and 0.6 to 1.15 for eight in ten. Most bulk selenides read about 0.7, as did Ge₂Sb₂Te₅, the best-measured film, while one laboratory's films and two Te-rich glasses mostly read high. It followed the changes among bulk Ge–Ga–Se glasses, but among like tellurides it did worse than assuming none. Other temperatures are unchecked, and many such glasses soften or crystallise below 600 K.", "at_300_k_w_per_m_k": 0.179, "along_x_y_and_z_at_300_k_w_per_m_k": [0.203, 0.145, 0.188], "by_temperature_w_per_m_k": {"100 K": 0.159, "150 K": 0.17, "200 K": 0.175, "250 K": 0.178, "300 K": 0.179, "400 K": 0.18, "500 K": 0.181, "600 K": 0.181}}, "dielectric_response": {"method": "Perturbation theory in r²SCAN+rVV10 by our DFT code, on one shifted k-point, with the ions' part from the harmonic modes at Γ. One soft mode can dominate that part in a cell.", "known_error": "These weren't checked against measurements, and defect levels in a quenched cell's gap can inflate them. In 99 chalcogenide cells the electronic constant was a median 6% above that of a method in VASP, and the static one 9%.", "electronic_dielectric_constant": 8.96, "static_dielectric_constant": 16.7, "mean_born_charges_e": {"Ge": 2.39, "Sb": 3.18, "Se": -1.73}}, "run_times": ["r²SCAN+rVV10 relaxation, perturbation theory with a field and Allen–Feldman sums in our DFT code (100 atoms): 918 s on 16 vCPUs (AMD EPYC)."]}